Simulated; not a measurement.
{"formula": "Zn3InGaO6", "space_group": "R3m", "property": "band gap", "method": {"name": "HSE06, without phonons or spin–orbit coupling, but for the values that name the coupling", "program": "dft", "known_error": "In our tests on 31 oxides and halides of Zn, Cd, Ga, In, Ge, Sn or Sb, HSE06's gap was nearly always narrower than the measured one, by 0.55 eV on average."}, "structure": {"cell": {"a": 3.288, "c": 41.391}, "sites": [["Zn", "3a", 0, 0, 0], ["Zn", "3a", 0, 0, 0.1243], ["Zn", "3a", 0, 0, 0.5197], ["In", "3a", 0, 0, 0.2599], ["Ga", "3a", 0, 0, 0.3955], ["O", "3a", 0, 0, 0.0624], ["O", "3a", 0, 0, 0.1719], ["O", "3a", 0, 0, 0.3481], ["O", "3a", 0, 0, 0.4431], ["O", "3a", 0, 0, 0.5671], ["O", "3a", 0, 0, 0.9528]], "relaxed_in": "r²SCAN", "starting_structure": "a calculated one from the Materials Project"}, "values": {"band_gap_eV": 2.8, "gap_type": "direct", "valence_top_at": "Γ", "conduction_bottom_at": "Γ", "least_direct_gap_eV": 2.8, "band_gap_with_spin_orbit_eV": 2.78}, "measured": ["Measured on InGaZn3O6 (amorphous): optical gap 2.95 eV (298 K, nominal target composition, film Zn content differs, Tauc plot)."], "ground_state": {"method": "r²SCAN", "program": "dft", "energy_above_hull_meV_per_atom": 14, "band_gap_eV": 1.56, "magnetic_order": "none"}, "notes_on_the_results": {"notes": ["The gap with spin–orbit coupling is HSE06's, less the 0.02 eV that the coupling takes from the gap in r²SCAN on this structure."]}, "run_times": {"this_property": ["HSE06 single point with band energies (11 atoms, 100 k-points, bands at 1 k-point): 9.7 min on 16 vCPUs (AMD EPYC).", "r²SCAN+SOC single point with band energies (11 atoms, 100 k-points, with a search for the band edges): 52 s on 16 vCPUs (Intel Xeon).", "Together these used 2.8 vCPU-hours.", "Of these, the runs added for a study of the band edges with spin–orbit coupling used 14 vCPU-minutes."]}}